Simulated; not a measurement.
{"formula": "MgAl2SiN4", "space_group": "I-42m", "property": "point defect", "of": {"defect": "P on Si's site"}, "method": {"name": "r²SCAN supercell at one k-point, searched from several starting structures in PBEsol, relaxed in VASP, given its energies by single points in our DFT code, corrected for its size, and set against HSE06's band edges", "program": "VASP 6.6.1 for the supercells' structures, with our DFT code for their energies, our DFT code for the band edges and the permittivity, and pydefect 0.10.1 for the correction", "known_error": "Twenty donors' levels were 0.15 eV from measured ones on average, but the seven deeper than 0.1 eV were 0.4 off and the worst 1.4; formation energies were 0.5 eV off for Schottky and Frenkel pairs, nearly all in halides, and a like calculation of neutral oxygen vacancies was 0.8 eV off. All those tests but the oxygen vacancies' had VASP's energies for the supercells, and not our DFT code's. The cells weren't relaxed again in our DFT code, which would usually change the energies only slightly."}, "notes": ["Charges from +1 to −1 were calculated, in a supercell of 80 atoms whose images lie 9.5 Å apart. There, at one mean-value k-point, away from Γ, VASP relaxed ten defect structures with PBEsol, and then, with r²SCAN, the best at each charge that the defect held. A relaxation stops, often at its first step in the second functional, once it is predicted to gain under 4 meV more in the first or 8 meV in the second, and that gain is counted. One that runs out of steps may have up to 50 meV left. The size correction (after Kumagai and Oba) uses a static permittivity of 7.8 to 8.6 by axis.", "Aligned by the mean electrostatic potential, HSE06's valence-band top lies 0.69 eV below r²SCAN's, and its conduction-band bottom 0.01 eV below r²SCAN's, whose gap is 3.80 eV with the supercell's settings. Unless it is said below, a deep level stays put while those edges move, so its depth changes by that edge's shift.", "The remaining notes are on the crystal's structure and ground state.", "The gap in r²SCAN is typically 20 to 30% too narrow, by our tests."], "caution": "Some of these results are doubtful; see the notes after them.", "structure": {"cell": {"a": 4.466, "c": 8.417}, "sites": [["Mg", "2a", 0, 0, 0], ["Al", "4d", 0, 0.5, 0.25], ["Si", "2b", 0, 0, 0.5], ["N", "8i", 0.2211, 0.2211, 0.3737]], "relaxed_in": "r²SCAN", "starting_structure": "a calculated one from the Alexandria database"}, "values": {"host_band_gap_eV": 4.48, "stable_charges": [1, 0], "transition_levels": [{"charges": "+1/0", "above_valence_band_eV": 4.4, "below_conduction_band_eV": 0.08, "kind": "shallow donor"}], "formation_energy_with_fermi_level_at_valence_band_top_eV": {"+1": -2.96, "0": 1.44}, "formation_energy_with_fermi_level_in_mid_gap_eV": -0.72, "growth_for_these_energies": {"favours_the_defect": "most", "chemical_potentials_from_elements_at_0_K_eV": {"P": -0.05, "Si": -1.61}, "in_equilibrium_with": ["the phases into which the crystal would decompose, in its place", "solid MgSiN₂ from the Materials Project", "solid MgP₄ from the Materials Project", "solid Si₃N₄ from the Materials Project", "solid Mg₂PN₃ from the Materials Project"]}}, "ground_state": {"method": "r²SCAN", "program": "our DFT code", "energy_above_hull_meV_per_atom": 43, "magnetic_order": "none"}, "notes_on_the_results": {"notes": ["The formation energies and levels are from single points in our DFT code with r²SCAN, at the same k-point, on the structures that VASP relaxed: the perfect cell's and the defect's at charges of +1 and −1. The elements' energies are our DFT code's too, as the chemical potentials are. The structures, the spins, the orbitals that decide which states count and the band masses are VASP's. So are r²SCAN's own gap and band edges above.", "The level (+1/0) is shallow: no deeper state of its electron was found by a search that began in PBEsol, and a hydrogen-like model with a calculated band mass of 0.4 free-electron masses binds it by roughly 0.083 eV.", "At a charge of +1, it has 4 N at 1.67 Å, where Si had 4 N at 1.75 Å.", "These energies put the crystal 43 meV per atom above its competing phases of other formulas, so it is taken as level with them, which narrows the chemical potentials' range or fixes them.", "With the Fermi level at the valence-band top, the formation energy is 7.12 eV at a charge of −1. By these runs that charge is never stable, and in a larger cell the defect may not keep it.", "N₂ is taken as no richer than at 1000 K and 1 bar, and all else is at 0 K. With the Fermi level less than 2.96 eV above the valence-band top its energy is below zero, so it would form until it had pushed the Fermi level back.", "Only the nearest neighbours are listed, so longer bonds may be left out. HSE06 often makes so wide a gap too narrow, by a few tenths of an eV or, in the widest, by over 2 eV, so levels may lie further from one edge or both than is given, and one just inside the true gap may be missed. The edges' error also passes into the formation energies of charged states, and of those with a shallow or localised carrier."]}, "run_times": {"this_property": ["Our DFT code, r²SCAN single point (8 atoms, 5×5×5 k-mesh): 6 s on 4 vCPUs (AMD EPYC).", "Our DFT code, HSE06 single point with band energies (8 atoms, 75 k-points, bands at 4 k-points): 20 s on 16 vCPUs (AMD EPYC).", "Our DFT code, r²SCAN single point with band energies (8 atoms, 245 k-points, bands at 4 k-points): 7 s on 4 vCPUs (AMD EPYC).", "Our DFT code, r²SCAN DFPT Γ-point phonons, permittivity and Born charges with their ground state (8 atoms, 5×5×5 k-mesh, further k-points of its own for the field's response): 16 s on 4 vCPUs (Intel Xeon 6975P-C).", "pydefect, finite-size charge corrections, 9 runs: 2 to 3 s each on 4 vCPUs (AMD EPYC), summing to 21 s.", "Our DFT code, r²SCAN single point, 3 runs (80 atoms, 1 k-point): from 15 s to 35 s (charged cell) on 4 vCPUs (Intel Xeon), summing to 85 s.", "Its runs, timed or not, include those on the perfect crystal, and any on an element, but not those behind its hull of competing phases."]}}